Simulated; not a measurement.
{"formula": "BiCdSe2Br", "space_group": "Pnma", "property": "refractive index and optical absorption", "method": {"name": "r²SCAN+rVV10 by independent particles, moved to HSE06's gap, without excitons, local fields, phonons or spin–orbit coupling", "program": "dft", "known_error": "In our tests on 54 crystals with direct gaps over 1.2 eV, it missed the refractive index measured below the gap by 3% on average, while Abbe numbers were about a quarter too high, and absorption near the edge was often only half the measured."}, "notes": ["If p, d or f levels of Bi form a band edge, spin–orbit coupling mixes them, which can brighten a weak or forbidden transition, though not one that parity forbids, and can shrink the spread between polarisations.", "The onsets share the error of HSE06's gap. In our tests on 56 compounds of Tl, Pb or Bi, HSE06 without spin–orbit coupling missed the measured gap by 0.5 eV on average, and was usually too wide.", "The remaining notes are on the crystal's structure and ground state.", "Without spin–orbit coupling, the gap in r²SCAN+rVV10 of a compound of Pb, Bi or Po can be far wider than the real one, as it is in PbTe and Bi₂Te₃.", "With spin–orbit coupling a gap in r²SCAN+rVV10 is usually too narrow, so it needn't be nearer the real one than the gap without."], "caution": "Some of these results are doubtful; see the notes after them.", "structure": {"cell": {"a": 10.003, "b": 4.123, "c": 13.123}, "sites": [["Bi", "4c", 0.1926, 0.25, 0.0279], ["Cd", "4c", 0.4945, 0.25, 0.7634], ["Se", "4c", 0.2511, 0.25, 0.6703], ["Se", "4c", 0.4446, 0.25, 0.3862], ["Br", "4c", 0.0743, 0.25, 0.3961]], "relaxed_in": "r²SCAN+rVV10", "starting_structure": "a measured one from the Crystallography Open Database"}, "values": {"refractive_index_at_long_wavelengths": 3.02, "electronic_permittivity": 9.12, "refractive_index_at_589_nm": 3.51, "refractive_index_at_589_nm_by_polarisation": {"along a": 3.28, "along b": 3.78, "along c": 3.45}, "birefringence_at_long_wavelengths": 0.272, "birefringence_at_589_nm": 0.493, "abbe_number": null, "onset_of_direct_absorption_at_1_per_μm_eV": 2.43, "onset_above_band_gap_eV": 0.23, "onset_of_direct_absorption_at_10_per_μm_eV": 2.67, "direct_absorption_at_589_nm_per_μm": 0, "efficiency_of_an_ideal_solar_cell_0.5_μm_thick_by_direct_absorption_percent": 13.1}, "ground_state": {"method": "r²SCAN+rVV10", "program": "dft", "energy_above_hull_meV_per_atom": 0, "magnetic_order": "none"}, "notes_on_the_results": {"notes": ["Every transition is moved up by 0.37 eV, which makes the least direct gap 2.20 eV, as in HSE06. That is also its band gap.", "The transition across r²SCAN+rVV10's least direct gap, at Γ, is forbidden or nearly so: its Kane energy 2|p|²/m is under 0.01 eV. The first transition at that point whose mean Kane energy is 1 eV or more lies 0.46 eV higher.", "Some polarisation reaches 1 per μm at 2.36 eV, and at 2.55 eV all of them do, a spread of 0.19 eV. By axis, it is first reached at 2.48 eV along a, 2.55 eV along b and 2.36 eV along c.", "Up to 9 eV, the mean ε₂, smoothed by 0.1 eV, has a peak of 18 at 4.0 eV.", "The mean index rises by 0.7188 from 656 to 486 nm, for an Abbe number of 3.5, which doesn't count, since the crystal absorbs at or near those wavelengths.", "Sunlight (AM1.5G) offers 10.7 mA/cm² above the band gap of 2.20 eV, of which a film 500 nm thick on a mirror, with no reflection at its front, absorbs 7.6. With only the radiative loss of a perfect absorber with that gap, a film's efficiency would be 13.1%.", "Spin–orbit coupling, which is left out, narrows the least direct gap by 0.52 eV, and may move the onsets by as much. The absorption at 589 nm could then be much stronger. A solar cell's efficiency could be far from this one.", "The remaining notes are on the crystal's structure and ground state.", "The ground state's band edges weren't searched for again with spin–orbit coupling, so its gap with that may be too wide."]}, "run_times": {"this_property": ["HSE06 single point with band energies (20 atoms, 24 k-points, bands at 8 k-points): 35 s on 32 vCPUs (AMD EPYC).", "r²SCAN+rVV10 single point with independent-particle optics (20 atoms, 40 k-points, 20-point k-mesh for the optics, 245 bands, k·p interpolation between the k-points): 2.3 min on 4 vCPUs (AMD EPYC).", "r²SCAN+rVV10 single point with independent-particle optics (20 atoms, 40 k-points, 1 k-point for the optics, 36 empty bands): 41 s on 4 vCPUs (AMD EPYC).", "Together these used 31 vCPU-minutes."]}}